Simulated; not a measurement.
{"material": "amorphous Sb₂₈Te₇₂", "family": "selector and phase-change alloys", "design": {"base": "Te", "second": "Sb", "second_percent": 28, "third": null, "third_percent": 0, "fourth": null, "fourth_percent": 0}, "nominal_atomic_percent": {"Sb": 28.0, "Te": 72.0}, "method": "One cell of this glass, which learned potentials quenched from the melt and DFT then relaxed. One cell's values scatter about the glass's. The melts were cooled under a load, which was chosen to bring six trial glasses near their measured densities. So fast a quench leaves more disorder than a real glass has, and the composition may really crystallise or unmix. The cells were relaxed in r²SCAN+rVV10 at one k-point, without spin, first by VASP and then more tightly by our DFT code, which moved this cell's atoms by up to 0.57 Å. The density, the neighbours, the spectrum and HSE06's levels are our DFT code's, of the cells as it left them. The moduli, the formation energy and any dielectric constant are VASP's, of the cells as VASP had left them. A cell counts as relaxed if no force is over 0.15 eV/Å. A learned potential proposes how the ions follow a strain or a field, and directions in which it slides are pinned. That can leave one cell's modulus a fifth too high. The moduli are Voigt's averages, an upper bound. Neighbours are counted within 0.4 Å of the sum of their covalent radii but not across four-membered rings, and their means are over the atoms. The mean bond length averages each kind of bond's median. The formation energy is from the elements' crystals and molecules, whose runs had their own cutoff and k-meshes, with no correction. The electrons' responses are plain r²SCAN's. The spectrum is our DFT code's, of independent electrons on a 2×2×2 mesh, with the empty bands raised by HSE06's shift. Tauc's line is fitted where α is 100,000 to 400,000 per cm. The index is at 1550 nm, from that spectrum alone. The index leaves out the defects' absorption, below the Tauc gap or under 0.25 eV in r²SCAN. A nearly gapless cell's index can be a fifth from the others'. In plain r²SCAN this cell's gap is 0.61 eV at Γ, but 0.45 eV on the spectrum's mesh, so a gap at Γ overstates its band gap.", "check_against_measurements": {"summary": "Against measurements on chalcogenide films and glasses, this method's mean error, and its root-mean-square error in a change, were: density 3% low and 4% (32 cases, and 1 with no value); Young's modulus 14% low and 20% (32 cases); index 7% high and 11% (18 cases); dielectric constant κ 4% high and 24% (8 cases, and 2 with no value); Tauc gap 22% low and 29% (27 cases). Over amorphous materials of all sorts, they were 1% high and 2% for 50 bond lengths, and 1% high and 13% for 53 coordination numbers. Between like materials the Tauc gap did no better than predicting no change. There were too few cases to judge dielectric constant κ. No formation energy or thermal conductivity was compared. The check didn't have our DFT code's relaxation, spectra and levels, so the errors with those are untested.", "properties": {"density": {"bar": "met", "least_change_taken_as_resolved": "10%"}, "Young's modulus": {"bar": "missed, with an error in a change of 20%, against a bar of 13% and 44% for predicting no change", "least_change_taken_as_resolved": "22%"}, "refractive index": {"bar": "missed, with an error in a change of 11%, against a bar of 3.5% and 22% for predicting no change", "least_change_taken_as_resolved": "13%"}, "mean bond length": {"bar": "missed, with an error in a change of 2.7% among films, against a bar of 2% and 22% for predicting no change", "least_change_taken_as_resolved": "4%"}, "mean coordination number": {"bar": "missed, with an error in a change of 13% (15% among films), against a bar of 10% and 69% for predicting no change", "least_change_taken_as_resolved": "17%"}}, "failed": {"Tauc gap, between like materials": "an error in a change of 29%, against a bar of 9% and 24% for predicting no change"}}, "atoms_in_the_cell": {"Sb": 28, "Te": 72}, "density_g_per_cm3": 5.77, "youngs_modulus_gpa": null, "mean_coordination": 2.58, "mean_bond_length_angstrom": 2.884, "formation_energy_ev_per_atom": 0.03, "refractive_index": 4.754, "tauc_gap_ev": 0.719, "bulk_modulus_gpa": null, "shear_modulus_gpa": null, "hse06_gap_between_levels_at_gamma_ev": 0.864, "failures": ["It gave no response to a field. As VASP had left it, its gap in r²SCAN is under 0.25 eV, which is too narrow for a finite field."], "structure_from_the_learned_potential": {"cubic_cell_side_angstrom": 15.03, "positions_angstrom": {"Sb": [[6.97, 10.941, 11.576], [12.432, 5.71, 3.922], [3.094, 5.842, 10.465], [12.644, 9.407, 6.778], [6.847, 2.402, 3.502], [4.458, 13.4, 3.164], [6.748, 3.837, 10.122], [12.973, 13.407, 0.41], [3.27, 8.959, 3.392], [5.922, 7.88, 6.254], [9.992, 0.9, 1.933], [10.777, 12.431, 11.76], [2.333, 10.236, 11.453], [2.634, 3.933, 13.721], [6.591, 6.759, 2.175], [9.348, 5.287, 13.388], [13.174, 13.494, 8.394], [3.267, 0.49, 5.504], [3.605, 4.922, 4.416], [0.522, 3.165, 6.568], [0.867, 2.142, 2.627], [11.469, 12.75, 4.488], [4.385, 14.048, 12.664], [9.35, 11.324, 0.316], [9.211, 12.261, 7.685], [10.459, 4.444, 9.663], [5.839, 8.262, 12.295], [14.605, 4.28, 10.931]], "Te": [[10.049, 6.789, 4.992], [7.651, 14.303, 12.018], [9.588, 2.477, 4.234], [6.422, 0.361, 6.175], [9.285, 8.043, 8.326], [9.476, 7.953, 2.507], [9.904, 2.66, 12.201], [5.076, 5.382, 8.465], [2.567, 11.807, 4.774], [4.406, 11.918, 10.462], [1.298, 14.884, 12.127], [12.628, 0.204, 2.652], [3.655, 3.014, 6.796], [13.918, 11.692, 5.608], [0.403, 0.552, 4.923], [13.536, 11.991, 12.253], [2.061, 2.793, 11.148], [12.818, 3.948, 0.339], [2.048, 12.523, 13.564], [7.259, 10.257, 8.755], [2.564, 14.404, 8.087], [10.261, 13.864, 14.37], [11.691, 6.407, 7.904], [3.059, 7.784, 5.988], [0.145, 7.063, 1.064], [3.67, 2.533, 2.741], [6.244, 12.507, 14.36], [6.898, 4.054, 1.054], [13.857, 9.342, 13.032], [14.269, 7.304, 5.46], [9.719, 10.566, 5.493], [0.305, 1.147, 14.389], [0.294, 0.942, 8.659], [0.949, 11.633, 8.688], [11.438, 11.176, 9.089], [12.065, 5.955, 12.809], [2.415, 14.492, 1.342], [6.958, 14.745, 9.227], [0.74, 10.444, 0.665], [12.672, 3.259, 6.044], [0.127, 8.933, 3.155], [12.322, 2.367, 8.68], [0.793, 6.107, 12.815], [6.211, 9.436, 3.89], [12.227, 7.234, 1.469], [6.59, 12.708, 5.462], [6.723, 0.097, 1.667], [8.708, 13.533, 3.011], [12.684, 8.001, 10.811], [3.598, 9.074, 13.773], [0.554, 5.514, 8.569], [9.791, 9.887, 12.896], [8.412, 6.726, 10.606], [4.506, 1.308, 14.54], [12.224, 14.897, 10.754], [14.776, 9.108, 8.748], [6.552, 5.389, 4.959], [7.571, 8.008, 14.68], [12.65, 1.851, 13.486], [3.875, 8.464, 9.71], [7.294, 1.797, 13.209], [9.906, 4.126, 0.943], [4.392, 11.63, 6.897], [0.434, 12.722, 2.29], [8.524, 3.376, 7.943], [4.76, 11.252, 1.29], [4.981, 1.485, 9.882], [11.958, 10.988, 1.507], [4.981, 5.192, 12.705], [3.679, 6.505, 1.748], [11.11, 14.626, 6.63], [0.578, 4.672, 3.928]]}}, "structure_relaxed_by_dft": {"cubic_cell_side_angstrom": 15.362, "positions_angstrom": {"Sb": [[7.064, 11.184, 11.489], [12.897, 5.813, 4.069], [3.254, 5.969, 10.649], [13.238, 9.655, 6.802], [7.234, 2.462, 3.27], [4.578, 13.537, 3.171], [7.387, 4.526, 10.113], [13.311, 13.335, 0.348], [3.712, 9.234, 3.425], [6.232, 7.983, 6.234], [10.381, 0.639, 1.722], [11.286, 12.206, 11.927], [2.5, 10.625, 11.502], [2.544, 4.646, 14.097], [6.91, 6.705, 2.403], [9.818, 5.438, 13.629], [12.805, 13.677, 8.486], [3.458, 0.579, 6.216], [3.657, 4.885, 4.676], [0.309, 3.263, 6.859], [1.03, 1.925, 3.106], [11.507, 12.844, 4.58], [4.703, 14.484, 13.058], [9.524, 11.561, 0.701], [8.883, 12.405, 7.84], [11.153, 4.727, 9.917], [5.96, 8.542, 12.368], [15.146, 4.22, 11.028]], "Te": [[10.606, 7.398, 4.692], [7.804, 15.023, 12.421], [9.962, 2.387, 3.961], [6.551, 0.512, 6.509], [9.717, 8.16, 8.44], [10.13, 8.354, 2.169], [9.912, 2.999, 12.16], [5.433, 5.802, 8.636], [2.675, 11.962, 4.726], [4.656, 12.386, 10.683], [0.527, 14.639, 12.252], [12.966, 15.226, 2.555], [3.424, 3.245, 7.145], [14.077, 12.165, 5.716], [0.46, 0.458, 5.446], [14.01, 11.855, 12.737], [2.091, 2.828, 11.987], [13.147, 3.67, 15.207], [2.198, 13.06, 13.783], [7.254, 10.205, 8.793], [2.826, 0.059, 9.058], [10.638, 13.768, 14.603], [12.314, 6.907, 8.344], [3.402, 8.042, 6.006], [0.604, 7.205, 1.431], [3.835, 2.343, 3.256], [6.381, 12.782, 14.679], [7.326, 4.233, 0.973], [13.038, 9.487, 13.879], [14.752, 7.499, 5.461], [9.75, 10.807, 5.701], [14.692, 0.283, 14.567], [14.875, 1.553, 9.378], [1.323, 12.018, 8.484], [11.581, 11.203, 9.128], [12.59, 5.94, 12.973], [2.515, 14.868, 1.666], [7.163, 0.034, 9.563], [0.903, 10.745, 0.719], [12.745, 3.502, 6.118], [0.309, 9.304, 3.203], [12.266, 2.236, 8.68], [0.896, 6.51, 12.748], [6.477, 9.704, 3.933], [13.278, 6.699, 1.316], [6.658, 13.168, 5.931], [6.865, 0.107, 1.544], [8.916, 13.91, 2.976], [12.74, 8.237, 11.313], [3.72, 9.458, 13.786], [0.511, 5.665, 8.727], [9.846, 9.315, 14.167], [8.924, 6.953, 10.815], [4.776, 1.455, 14.946], [11.224, 14.724, 10.695], [0.202, 9.493, 8.477], [6.764, 5.364, 5.015], [7.204, 8.618, 14.993], [12.379, 1.637, 13.37], [3.84, 8.651, 9.873], [7.098, 2.132, 13.409], [10.398, 4.172, 0.749], [3.96, 12.156, 7.203], [0.508, 13.019, 2.238], [9.164, 4.003, 7.997], [4.5, 11.591, 1.005], [4.886, 1.467, 10.26], [11.878, 10.643, 2.045], [4.994, 5.539, 12.993], [4.147, 6.599, 1.884], [10.991, 14.783, 6.609], [0.693, 4.587, 4.238]]}}, "structure_as_vasp_had_left_it": {"cubic_cell_side_angstrom": 15.309, "positions_angstrom": {"Sb": [[7.089, 11.106, 11.475], [12.687, 5.791, 4.047], [3.293, 5.878, 10.655], [13.077, 9.729, 6.845], [7.116, 2.472, 3.233], [4.507, 13.492, 3.088], [7.337, 4.422, 10.045], [13.28, 13.422, 0.504], [3.617, 9.214, 3.411], [6.19, 7.962, 6.187], [10.296, 0.677, 1.777], [11.237, 12.254, 12.052], [2.523, 10.533, 11.506], [2.665, 4.45, 14.117], [6.802, 6.756, 2.274], [9.779, 5.388, 13.592], [12.831, 13.672, 8.463], [3.413, 0.573, 6.113], [3.581, 4.932, 4.563], [0.318, 3.322, 6.775], [0.94, 2.002, 3.002], [11.526, 12.911, 4.531], [4.699, 14.372, 13.002], [9.691, 11.431, 0.858], [8.919, 12.376, 7.777], [11.075, 4.735, 9.904], [6.016, 8.449, 12.351], [15.172, 4.143, 11.032]], "Te": [[10.392, 7.339, 4.722], [7.771, 14.948, 12.333], [9.822, 2.419, 4.015], [6.494, 0.489, 6.415], [9.659, 8.202, 8.464], [9.932, 8.172, 2.126], [9.837, 2.977, 12.077], [5.387, 5.737, 8.563], [2.624, 11.92, 4.725], [4.674, 12.284, 10.64], [0.595, 14.509, 12.109], [12.887, 15.276, 2.708], [3.344, 3.23, 7.082], [14.051, 12.219, 5.778], [0.387, 0.565, 5.393], [13.968, 11.816, 12.785], [2.221, 2.748, 11.883], [13.132, 3.62, 15.203], [2.191, 12.958, 13.788], [7.242, 10.15, 8.741], [2.819, 15.285, 8.953], [10.529, 13.734, 14.627], [12.307, 6.904, 8.362], [3.353, 8.0, 5.995], [0.358, 7.307, 1.263], [3.75, 2.368, 3.17], [6.392, 12.678, 14.607], [7.266, 4.219, 0.914], [13.108, 9.345, 13.861], [14.543, 7.455, 5.507], [9.759, 10.783, 5.619], [14.897, 0.527, 14.345], [14.93, 1.563, 9.25], [1.354, 11.953, 8.513], [11.538, 11.233, 9.156], [12.567, 5.867, 12.89], [2.402, 14.848, 1.637], [7.169, 15.289, 9.476], [0.943, 10.627, 0.791], [12.613, 3.493, 6.077], [0.324, 9.175, 3.333], [12.277, 2.28, 8.663], [0.968, 6.364, 12.869], [6.433, 9.656, 3.87], [12.908, 6.897, 1.326], [6.611, 13.078, 5.839], [6.825, 0.072, 1.515], [8.873, 13.833, 3.008], [12.742, 8.166, 11.22], [3.741, 9.308, 13.785], [0.62, 5.676, 8.791], [10.072, 9.254, 14.177], [8.842, 6.892, 10.791], [4.735, 1.399, 14.884], [11.34, 14.755, 10.782], [0.146, 9.459, 8.469], [6.667, 5.354, 4.916], [7.29, 8.678, 14.99], [12.512, 1.665, 13.22], [3.896, 8.573, 9.88], [7.042, 2.115, 13.303], [10.357, 4.055, 0.733], [4.032, 12.072, 7.143], [0.457, 12.927, 2.288], [9.13, 3.993, 7.92], [4.397, 11.508, 0.9], [4.876, 1.415, 10.16], [12.247, 10.995, 2.003], [5.085, 5.456, 13.021], [3.969, 6.539, 1.842], [10.923, 14.777, 6.674], [0.605, 4.662, 4.096]]}}, "notes_on_the_results": {"why_null": "Values of youngs_modulus_gpa, bulk_modulus_gpa and shear_modulus_gpa that aren't known to be sound are left out."}, "run_times": ["melt and quench on a learned NEP in LAMMPS, and an anneal on PET-MAD-S 1.6, 6 runs (100 atoms): 712 to 1,167 s each on 4 vCPUs (AMD EPYC, Intel Xeon).", "r²SCAN+rVV10 relaxation in our DFT code, 5 runs (100 atoms): 83 to 278 s each on 8 vCPUs (AMD EPYC, Intel Xeon).", "r²SCAN optical spectrum and HSE06 levels in our DFT code, 5 runs (100 atoms): 151 to 214 s each on 16 vCPUs (AMD EPYC, Intel Xeon)."]}